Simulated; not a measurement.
{"formula": "NaCo(SO4)2", "space_group": "C2/m", "property": "magnetic ground state among collinear orders", "method": {"name": "r²SCAN+U (U = 2.3 eV on Co)", "program": "dft", "known_error": "On oxides and halides with a U in our tests, it told rightly whether a magnet has a net moment or is an antiferromagnet in 158 of 184, missed measured ordered moments by 0.3 μB on average, and gave an order to 10 of 11 that really have none. Its competing phases and elements may have used any of our builds. Put on one zero, their energies agreed within 0.13 meV per atom in nine of ten, but about one magnetic run in fifty ended in another state."}, "notes": ["The moments are spins alone, and a site's is that within a sphere whose radius is about 0.4 of its atom's shortest bond.", "A label such as O1 counts that element's sites, in the structure's order.", "In our tests on oxides, the gap in r²SCAN with a U missed measured ones by 0.5 eV on average, and was about as often too wide as too narrow."], "caution": "Some of these results are doubtful; see the notes after them.", "structure": {"cell": {"a": 7.946, "b": 5.191, "c": 7.025, "beta": 92.21}, "sites": [["Na", "2a", 0, 0, 0], ["Co", "2c", 0, 0, 0.5], ["S", "4i", 0.361, 0, 0.719], ["O", "4i", 0.2423, 0, 0.5505], ["O", "4i", 0.2813, 0, 0.8995], ["O", "8j", 0.0294, 0.2665, 0.2954]], "relaxed_in": "r²SCAN+U (U = 2.3 eV on Co)", "starting_structure": "a calculated one, made by putting other elements into a structure from the Materials Project or the Crystallography Open Database and relaxing it with the learned potential PET-OMat"}, "values": {"magnetic_order": "antiferromagnetic", "kind_of_order_is_decided_in_this_method": false, "net_moment_μB_per_formula_unit": 0.0, "site_moments_μB": {"Co": [3.03, -3.03], "O1": [0.09, -0.09], "O3": [0.07, -0.07]}, "list_of_orders": [{"order": "the ground state's order (spins opposed in half of the Co–Co pairs at 4.75 Å and none at 7.03 Å)", "energy_meV_per_magnetic_atom": -16.1}, {"order": "spins opposed in half of the Co–Co pairs at 4.75 Å and all at 7.03 Å", "energy_meV_per_magnetic_atom": -16.0}, {"order": "spins opposed in all of the Co–Co pairs at 4.75 Å and all at 7.03 Å", "energy_meV_per_magnetic_atom": -11.8}, {"order": "spins opposed in all of the Co–Co pairs at 4.75 Å and none at 7.03 Å", "energy_meV_per_magnetic_atom": -11.8}, {"order": "parallel spins", "energy_meV_per_magnetic_atom": 0}]}, "ground_state": {"method": "r²SCAN+U", "program": "dft", "energy_above_hull_meV_per_atom": 13}, "notes_on_the_results": {"notes": ["By their coarse meshes of k-points, the list's energies can be several meV off.", "Spins are opposed in half of the Co–Co pairs at 4.75 Å and in all at 5.19 Å. The spins form alternating (110) layers, 4.3 Å apart.", "This is the lowest state found from seven collinear starts. The list's distances and energies, per Co, are from rougher runs with fewer k-points, on the structure relaxed from parallel spins. With the full k-points, and relaxed only where that promised a gain, this state lies 16.1 meV per Co below parallel spins. Relaxing this order promised next to no gain, so its structure is the one to which the parallel start relaxed. The list leaves out further states, from 0.0 up.", "The electrons with a U may settle in several states, and this is the lowest that a search found in this cell."]}}